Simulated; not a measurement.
{"material": "amorphous Si₀.₇Al₀.₃O₁.₈₅ on GaN", "family": "amorphous insulators on GaN and silicon carbide", "design": {"channel": "GaN", "host": "Si", "guest": "Al", "share": 0.3, "nitrogen": 0}, "what": "one periodic stack of amorphous Si₀.₇Al₀.₃O₁.₈₅ and GaN(0001), with two interfaces", "formula": "Al12Ga120H18N120O83Si28", "method": "Quenched from the melt with the learned potential PET-MAD, and partly relaxed in r²SCAN with the channel's inner planes held. The barriers use this stack's line-up, HSE06 edges for the channel, and dielectric-dependent PBE0 edges for the vibrating glass. The channel is two mirrored halves, whose backs are capped with hydrogen and face each other across a gap.", "check_against_measurements": {"summary": "Barriers for holes were compared with 18 photoemission values from three groups, mostly of simple oxides on GaN. A change of insulator within one group's values was 0.63 eV off, against 1.03 eV for predicting no change, but among the metal oxides alone it was hardly better than predicting no change. Barriers for electrons failed the same check (1.6 eV off, no better than no change), and oxynitrides, the interface's own dipole and the other properties are unchecked.", "properties": {"barrier for holes": {"bar": "missed, with an error in a change of 0.63 eV, where 0.5 was allowed and predicting no change gives 1.03", "least_change_taken_as_resolved": "0.65 eV"}}, "failed": {"barrier for electrons": "an error in a change of 1.63 eV, against a bar of 0.50 and 1.60 for predicting no change"}}, "caveats": ["The hybrid's gaps of these glasses can miss those of real films by about 2 eV either way. Silica's is 9.9 eV against a measured 8.9 (Afanas'ev and Stesmans, 2000), and MgO's barriers on GaN are 2.3 eV for holes and 0.1 for electrons, against a measured 1.2 and 2.8 (Supardan and colleagues, 2019)."], "caution": "Some of these results are doubtful; see the notes after them.", "against_photoemission": "This very pair wasn't compared. In the check's SiO₂ on GaN, the barrier for holes is within 0.1 eV of the median of 2 series of measurements (whose values span 1.2 eV). This design may miss by another amount.", "quench_ps": 13.8, "barriers_ev": {"electrons": 4.819, "holes": 0.965}, "r2scan_gap_at_one_k_point_ev": 0.452, "largest_force_left_ev_angstrom": 0.032, "structure_from_learned_potential": {"lattice_angstrom": [[9.567, 5.524, 0.0], [-9.567, 5.524, 0.0], [0.0, 0.0, 47.499]], "sites_fractional": [["Ga", 0.9993, 0.506, 0.5931], ["Ga", 0.168, 0.8356, 0.5902], ["Ga", 0.9988, 0.0137, 0.5961], ["Ga", 0.1715, 0.344, 0.5874], ["Ga", 0.3412, 0.6711, 0.5918], ["Ga", 0.3348, 0.1725, 0.5842], ["Ga", 0.4987, 0.501, 0.5904], ["Ga", 0.6705, 0.8362, 0.5897], ["Ga", 0.5015, 0.0032, 0.5904], ["Ga", 0.6708, 0.343, 0.591], ["Ga", 0.8427, 0.674, 0.5904], ["Ga", 0.8245, 0.164, 0.5875], ["N", 0.1701, 0.6686, 0.579], ["N", 0.3345, 0.0031, 0.578], ["N", 0.1676, 0.1719, 0.5779], ["N", 0.3384, 0.509, 0.5752], ["N", 0.5045, 0.8402, 0.577], ["N", 0.5022, 0.3364, 0.5762], ["N", 0.6694, 0.6661, 0.5782], ["N", 0.8361, 0.0043, 0.5762], ["N", 0.6603, 0.1711, 0.5764], ["N", 0.8376, 0.5045, 0.5768], ["N", 0.006, 0.8466, 0.5772], ["N", 0.9963, 0.3358, 0.5778], ["Ga", 0.1668, 0.6657, 0.5368], ["Ga", 0.3334, 0.9988, 0.5354], ["Ga", 0.1639, 0.1657, 0.5358], ["Ga", 0.3348, 0.5021, 0.5352], ["Ga", 0.5008, 0.8338, 0.536], ["Ga", 0.502, 0.3353, 0.5351], ["Ga", 0.6675, 0.6664, 0.5365], ["Ga", 0.8347, 0.0002, 0.5358], ["Ga", 0.6654, 0.1674, 0.5355], ["Ga", 0.8346, 0.5008, 0.5361], ["Ga", 0.0005, 0.8357, 0.5366], ["Ga", 0.9989, 0.3343, 0.5362], ["N", 0.0, 0.5, 0.5225], ["N", 0.1667, 0.8333, 0.5225], ["N", 0.0, 0.0, 0.5225], ["N", 0.1667, 0.3333, 0.5225], ["N", 0.3333, 0.6667, 0.5225], ["N", 0.3333, 0.1667, 0.5225], ["N", 0.5, 0.5, 0.5225], ["N", 0.6667, 0.8333, 0.5225], ["N", 0.5, 0.0, 0.5225], ["N", 0.6667, 0.3333, 0.5225], ["N", 0.8333, 0.6667, 0.5225], ["N", 0.8333, 0.1667, 0.5225], ["Ga", 0.0, 0.5, 0.4813], ["Ga", 0.1667, 0.8333, 0.4813], ["Ga", 0.0, 0.0, 0.4813], ["Ga", 0.1667, 0.3333, 0.4813], ["Ga", 0.3333, 0.6667, 0.4813], ["Ga", 0.3333, 0.1667, 0.4813], ["Ga", 0.5, 0.5, 0.4813], ["Ga", 0.6667, 0.8333, 0.4813], ["Ga", 0.5, 0.0, 0.4813], ["Ga", 0.6667, 0.3333, 0.4813], ["Ga", 0.8333, 0.6667, 0.4813], ["Ga", 0.8333, 0.1667, 0.4813], ["N", 0.1667, 0.6667, 0.4679], ["N", 0.3333, 1.0, 0.4679], ["N", 0.1667, 0.1667, 0.4679], ["N", 0.3333, 0.5, 0.4679], ["N", 0.5, 0.8333, 0.4679], ["N", 0.5, 0.3333, 0.4679], ["N", 0.6667, 0.6667, 0.4679], ["N", 0.8333, 1.0, 0.4679], ["N", 0.6667, 0.1667, 0.4679], ["N", 0.8333, 0.5, 0.4679], ["N", 0.0, 0.8333, 0.4679], ["N", 1.0, 0.3333, 0.4679], ["Ga", 0.1667, 0.6667, 0.4267], ["Ga", 0.3333, 1.0, 0.4267], ["Ga", 0.1667, 0.1667, 0.4267], ["Ga", 0.3333, 0.5, 0.4267], ["Ga", 0.5, 0.8333, 0.4267], ["Ga", 0.5, 0.3333, 0.4267], ["Ga", 0.6667, 0.6667, 0.4267], ["Ga", 0.8333, 1.0, 0.4267], ["Ga", 0.6667, 0.1667, 0.4267], ["Ga", 0.8333, 0.5, 0.4267], ["Ga", 0.0, 0.8333, 0.4267], ["Ga", 1.0, 0.3333, 0.4267], ["N", 0.0, 0.5, 0.4132], ["N", 0.1667, 0.8333, 0.4132], ["N", 0.0, 0.0, 0.4132], ["N", 0.1667, 0.3333, 0.4132], ["N", 0.3333, 0.6667, 0.4132], ["N", 0.3333, 0.1667, 0.4132], ["N", 0.5, 0.5, 0.4132], ["N", 0.6667, 0.8333, 0.4132], ["N", 0.5, 0.0, 0.4132], ["N", 0.6667, 0.3333, 0.4132], ["N", 0.8333, 0.6667, 0.4132], ["N", 0.8333, 0.1667, 0.4132], ["Ga", 0.0, 0.5, 0.372], ["Ga", 0.1667, 0.8333, 0.372], ["Ga", 0.0, 0.0, 0.372], ["Ga", 0.1667, 0.3333, 0.372], ["Ga", 0.3333, 0.6667, 0.372], ["Ga", 0.3333, 0.1667, 0.372], ["Ga", 0.5, 0.5, 0.372], ["Ga", 0.6667, 0.8333, 0.372], ["Ga", 0.5, 0.0, 0.372], ["Ga", 0.6667, 0.3333, 0.372], ["Ga", 0.8333, 0.6667, 0.372], ["Ga", 0.8333, 0.1667, 0.372], ["N", 0.1667, 0.6667, 0.3585], ["N", 0.3333, 1.0, 0.3585], ["N", 0.1667, 0.1667, 0.3585], ["N", 0.3333, 0.5, 0.3585], ["N", 0.5, 0.8333, 0.3585], ["N", 0.5, 0.3333, 0.3585], ["N", 0.6667, 0.6667, 0.3585], ["N", 0.8333, 1.0, 0.3585], ["N", 0.6667, 0.1667, 0.3585], ["N", 0.8333, 0.5, 0.3585], ["N", 0.0, 0.8333, 0.3585], ["N", 1.0, 0.3333, 0.3585], ["H", 0.3333, 1.0, 0.337], ["H", 0.1667, 0.1667, 0.337], ["H", 0.3333, 0.5, 0.337], ["H", 0.5, 0.8333, 0.337], ["H", 0.6667, 0.6667, 0.337], ["H", 0.6667, 0.1667, 0.337], ["H", 0.8333, 0.5, 0.337], ["H", 0.0, 0.8333, 0.337], ["H", 1.0, 0.3333, 0.337], ["Ga", 0.0048, 0.5007, 0.0004], ["Ga", 0.1712, 0.8305, 0.9988], ["Ga", 0.9956, 0.9954, 0.0014], ["Ga", 0.1611, 0.327, 0.9978], ["Ga", 0.3315, 0.6649, 0.0039], ["Ga", 0.3362, 0.1696, 0.9981], ["Ga", 0.4964, 0.4973, 0.9998], ["Ga", 0.6618, 0.8298, 0.0032], ["Ga", 0.5048, 0.0038, 0.9998], ["Ga", 0.6707, 0.3329, 0.0006], ["Ga", 0.8342, 0.667, 0.9999], ["Ga", 0.831, 0.1659, 0.001], ["N", 0.1681, 0.6677, 0.0157], ["N", 0.3352, 0.0018, 0.0119], ["N", 0.1636, 0.1629, 0.0127], ["N", 0.3274, 0.4929, 0.0131], ["N", 0.4984, 0.8335, 0.0144], ["N", 0.5044, 0.3366, 0.0132], ["N", 0.6636, 0.6623, 0.0139], ["N", 0.829, 0.9976, 0.0141], ["N", 0.6687, 0.167, 0.0155], ["N", 0.8381, 0.5035, 0.0128], ["N", 0.004, 0.833, 0.0128], ["N", 0.9992, 0.3296, 0.0132], ["Ga", 0.1663, 0.6672, 0.0557], ["Ga", 0.3335, 0.0004, 0.0537], ["Ga", 0.1669, 0.1667, 0.0541], ["Ga", 0.3321, 0.4979, 0.0547], ["Ga", 0.5, 0.8344, 0.0555], ["Ga", 0.5007, 0.3336, 0.0543], ["Ga", 0.6662, 0.6651, 0.055], ["Ga", 0.8332, 0.0005, 0.0553], ["Ga", 0.667, 0.1667, 0.0555], ["Ga", 0.8341, 0.5004, 0.0543], ["Ga", 0.0012, 0.8332, 0.0544], ["Ga", 0.0005, 0.333, 0.0545], ["N", 0.0, 0.5, 0.0682], ["N", 0.1667, 0.8333, 0.0682], ["N", 0.0, 0.0, 0.0682], ["N", 0.1667, 0.3333, 0.0682], ["N", 0.3333, 0.6667, 0.0682], ["N", 0.3333, 0.1667, 0.0682], ["N", 0.5, 0.5, 0.0682], ["N", 0.6667, 0.8333, 0.0682], ["N", 0.5, 0.0, 0.0682], ["N", 0.6667, 0.3333, 0.0682], ["N", 0.8333, 0.6667, 0.0682], ["N", 0.8333, 0.1667, 0.0682], ["Ga", 0.0, 0.5, 0.1094], ["Ga", 0.1667, 0.8333, 0.1094], ["Ga", 0.0, 0.0, 0.1094], ["Ga", 0.1667, 0.3333, 0.1094], ["Ga", 0.3333, 0.6667, 0.1094], ["Ga", 0.3333, 0.1667, 0.1094], ["Ga", 0.5, 0.5, 0.1094], ["Ga", 0.6667, 0.8333, 0.1094], ["Ga", 0.5, 0.0, 0.1094], ["Ga", 0.6667, 0.3333, 0.1094], ["Ga", 0.8333, 0.6667, 0.1094], ["Ga", 0.8333, 0.1667, 0.1094], ["N", 0.1667, 0.6667, 0.1228], ["N", 0.3333, 1.0, 0.1228], ["N", 0.1667, 0.1667, 0.1228], ["N", 0.3333, 0.5, 0.1228], ["N", 0.5, 0.8333, 0.1228], ["N", 0.5, 0.3333, 0.1228], ["N", 0.6667, 0.6667, 0.1228], ["N", 0.8333, 1.0, 0.1228], ["N", 0.6667, 0.1667, 0.1228], ["N", 0.8333, 0.5, 0.1228], ["N", 0.0, 0.8333, 0.1228], ["N", 1.0, 0.3333, 0.1228], ["Ga", 0.1667, 0.6667, 0.164], ["Ga", 0.3333, 1.0, 0.164], ["Ga", 0.1667, 0.1667, 0.164], ["Ga", 0.3333, 0.5, 0.164], ["Ga", 0.5, 0.8333, 0.164], ["Ga", 0.5, 0.3333, 0.164], ["Ga", 0.6667, 0.6667, 0.164], ["Ga", 0.8333, 1.0, 0.164], ["Ga", 0.6667, 0.1667, 0.164], ["Ga", 0.8333, 0.5, 0.164], ["Ga", 0.0, 0.8333, 0.164], ["Ga", 1.0, 0.3333, 0.164], ["N", 0.0, 0.5, 0.1775], ["N", 0.1667, 0.8333, 0.1775], ["N", 0.0, 0.0, 0.1775], ["N", 0.1667, 0.3333, 0.1775], ["N", 0.3333, 0.6667, 0.1775], ["N", 0.3333, 0.1667, 0.1775], ["N", 0.5, 0.5, 0.1775], ["N", 0.6667, 0.8333, 0.1775], ["N", 0.5, 0.0, 0.1775], ["N", 0.6667, 0.3333, 0.1775], ["N", 0.8333, 0.6667, 0.1775], ["N", 0.8333, 0.1667, 0.1775], ["Ga", 0.0, 0.5, 0.2187], ["Ga", 0.1667, 0.8333, 0.2187], ["Ga", 0.0, 0.0, 0.2187], ["Ga", 0.1667, 0.3333, 0.2187], ["Ga", 0.3333, 0.6667, 0.2187], ["Ga", 0.3333, 0.1667, 0.2187], ["Ga", 0.5, 0.5, 0.2187], ["Ga", 0.6667, 0.8333, 0.2187], ["Ga", 0.5, 0.0, 0.2187], ["Ga", 0.6667, 0.3333, 0.2187], ["Ga", 0.8333, 0.6667, 0.2187], ["Ga", 0.8333, 0.1667, 0.2187], ["N", 0.1667, 0.6667, 0.2322], ["N", 0.3333, 1.0, 0.2322], ["N", 0.1667, 0.1667, 0.2322], ["N", 0.3333, 0.5, 0.2322], ["N", 0.5, 0.8333, 0.2322], ["N", 0.5, 0.3333, 0.2322], ["N", 0.6667, 0.6667, 0.2322], ["N", 0.8333, 1.0, 0.2322], ["N", 0.6667, 0.1667, 0.2322], ["N", 0.8333, 0.5, 0.2322], ["N", 0.0, 0.8333, 0.2322], ["N", 1.0, 0.3333, 0.2322], ["H", 0.3333, 1.0, 0.2537], ["H", 0.1667, 0.1667, 0.2537], ["H", 0.3333, 0.5, 0.2537], ["H", 0.5, 0.8333, 0.2537], ["H", 0.6667, 0.6667, 0.2537], ["H", 0.6667, 0.1667, 0.2537], ["H", 0.8333, 0.5, 0.2537], ["H", 0.0, 0.8333, 0.2537], ["H", 1.0, 0.3333, 0.2537], ["O", 0.7894, 0.1943, 0.6257], ["O", 0.5156, 0.5284, 0.7215], ["O", 0.3708, 0.2559, 0.7062], ["Si", 0.4257, 0.6871, 0.6608], ["O", 0.6688, 0.1779, 0.9174], ["O", 0.3543, 0.6832, 0.9632], ["Si", 0.6859, 0.3831, 0.6608], ["Si", 0.9319, 0.3666, 0.8544], ["O", 0.9736, 0.3175, 0.6715], ["Si", 0.6592, 0.1153, 0.6482], ["Si", 0.0405, 0.8103, 0.6425], ["O", 0.9312, 0.9788, 0.9626], ["Al", 0.9824, 0.1499, 0.9442], ["Al", 0.9036, 0.3485, 0.7896], ["O", 0.1923, 0.6277, 0.918], ["O", 0.7917, 0.923, 0.7681], ["O", 0.7644, 0.6751, 0.7713], ["Si", 0.0445, 0.1709, 0.8348], ["Si", 0.4246, 0.5658, 0.744], ["Si", 0.7516, 0.4527, 0.749], ["O", 0.4468, 0.458, 0.6265], ["O", 0.6133, 0.3636, 0.7315], ["O", 0.5543, 0.567, 0.8774], ["Al", 0.1651, 0.3304, 0.7761], ["O", 0.1073, 0.5853, 0.6864], ["Si", 0.2867, 0.2201, 0.8328], ["O", 0.1876, 0.7933, 0.9616], ["O", 0.9913, 0.1398, 0.627], ["O", 0.8754, 0.9431, 0.6713], ["O", 0.0339, 0.8985, 0.8887], ["O", 0.6389, 0.2196, 0.6681], ["Si", 0.1866, 0.6254, 0.8832], ["O", 0.1493, 0.285, 0.9577], ["Al", 0.4831, 0.6775, 0.8794], ["O", 0.8422, 0.4731, 0.6733], ["O", 0.4043, 0.334, 0.8522], ["O", 0.2978, 0.9338, 0.7801], ["O", 0.682, 0.0072, 0.6662], ["O", 0.3069, 0.5998, 0.8718], ["O", 0.557, 0.8416, 0.8609], ["O", 0.1799, 0.3993, 0.6247], ["O", 0.9964, 0.4689, 0.6317], ["O", 0.7072, 0.3147, 0.9643], ["O", 0.1146, 0.0573, 0.6905], ["O", 0.3294, 0.4262, 0.7618], ["Si", 0.1902, 0.6573, 0.9501], ["Si", 0.6401, 0.2256, 0.8868], ["Al", 0.7377, 0.9219, 0.8372], ["O", 0.6682, 0.3887, 0.6274], ["O", 0.2012, 0.7734, 0.8758], ["O", 0.4556, 0.5148, 0.9594], ["Si", 0.6875, 0.1733, 0.9502], ["O", 0.3454, 0.1367, 0.8152], ["Al", 0.347, 0.9107, 0.6561], ["O", 0.1429, 0.1216, 0.8513], ["O", 0.84, 0.1706, 0.9592], ["O", 0.9234, 0.0563, 0.8142], ["O", 0.076, 0.5152, 0.9653], ["O", 0.341, 0.6191, 0.7252], ["O", 0.4032, 0.7132, 0.6282], ["O", 0.782, 0.3912, 0.775], ["Si", 0.6869, 0.7672, 0.7807], ["Si", 0.9253, 0.9534, 0.8936], ["O", 0.0645, 0.9636, 0.6312], ["O", 0.0358, 0.5015, 0.8731], ["Si", 0.8961, 0.0805, 0.779], ["O", 0.5872, 0.7457, 0.6701], ["O", 0.2415, 0.2453, 0.6542], ["O", 0.5024, 0.017, 0.6316], ["O", 0.1916, 0.2751, 0.8137], ["Al", 0.1208, 0.8591, 0.8642], ["O", 0.8288, 0.7014, 0.9623], ["Si", 0.205, 0.8888, 0.7518], ["O", 0.2225, 0.7855, 0.7315], ["Si", 0.5183, 0.3962, 0.7092], ["O", 0.3663, 0.7831, 0.6768], ["O", 0.4081, 0.9328, 0.8279], ["O", 0.2426, 0.0249, 0.7326], ["Si", 0.7209, 0.8872, 0.6582], ["O", 0.3569, 0.2164, 0.9619], ["O", 0.8071, 0.8382, 0.9162], ["Al", 0.3283, 0.3312, 0.943], ["O", 0.8518, 0.9527, 0.8649], ["O", 0.0205, 0.7933, 0.6754], ["O", 0.076, 0.4184, 0.7799], ["O", 0.6459, 0.7895, 0.9623], ["O", 0.0498, 0.1564, 0.7654], ["Si", 0.894, 0.7363, 0.749], ["O", 0.8726, 0.5897, 0.7348], ["Si", 0.2988, 0.9693, 0.813], ["Si", 0.9852, 0.4699, 0.6684], ["O", 0.53, 0.0795, 0.8716], ["O", 0.1968, 0.8314, 0.6319], ["O", 0.7334, 0.8642, 0.6254], ["O", 0.1504, 0.8897, 0.8289], ["O", 0.5918, 0.4297, 0.6785], ["O", 0.6865, 0.0473, 0.8318], ["O", 0.3367, 0.5219, 0.6684], ["Si", 0.486, 0.6713, 0.9477], ["O", 0.9872, 0.1018, 0.9104], ["O", 0.0448, 0.82, 0.7633], ["O", 0.0008, 0.2639, 0.8527], ["O", 0.8237, 0.1729, 0.7794], ["O", 0.7892, 0.2937, 0.8723], ["O", 0.6818, 0.7816, 0.8139], ["Si", 0.272, 0.0909, 0.7016], ["O", 0.4943, 0.7069, 0.9162], ["O", 0.5656, 0.0285, 0.9636], ["O", 0.538, 0.6898, 0.7646], ["O", 0.9022, 0.3998, 0.824], ["O", 0.8752, 0.8219, 0.7243], ["O", 0.3289, 0.0218, 0.6788], ["Al", 0.9626, 0.8886, 0.6946], ["Si", 0.3069, 0.4035, 0.6446], ["Si", 0.48, 0.4016, 0.8824], ["O", 0.919, 0.6841, 0.6252], ["Al", 0.0728, 0.0964, 0.6554], ["O", 0.581, 0.3337, 0.8887], ["Si", 0.8092, 0.8228, 0.9492], ["Al", 0.2478, 0.6823, 0.7087], ["O", 0.3673, 0.3542, 0.9081], ["Si", 0.541, 0.9758, 0.8483], ["Al", 0.9883, 0.295, 0.6357]]}, "structure_after_r2scan": {"lattice_angstrom": [[9.567, 5.524, 0.0], [-9.567, 5.524, 0.0], [0.0, 0.0, 47.499]], "sites_fractional": [["Ga", 0.9985, 0.5033, 0.5936], ["Ga", 0.1665, 0.8328, 0.591], ["Ga", 0.9978, 0.0097, 0.5964], ["Ga", 0.1706, 0.3412, 0.5877], ["Ga", 0.3408, 0.6682, 0.5919], ["Ga", 0.335, 0.1715, 0.5853], ["Ga", 0.4979, 0.4978, 0.5902], ["Ga", 0.6698, 0.8336, 0.59], ["Ga", 0.5006, 0.0006, 0.5907], ["Ga", 0.6702, 0.3404, 0.5911], ["Ga", 0.8417, 0.671, 0.5908], ["Ga", 0.8235, 0.161, 0.5877], ["N", 0.1697, 0.6665, 0.5791], ["N", 0.3335, 0.0009, 0.5784], ["N", 0.167, 0.1693, 0.5779], ["N", 0.3374, 0.5062, 0.5752], ["N", 0.5039, 0.8381, 0.5771], ["N", 0.5024, 0.334, 0.576], ["N", 0.6687, 0.6638, 0.5782], ["N", 0.8354, 0.0018, 0.5762], ["N", 0.6596, 0.1685, 0.5765], ["N", 0.8372, 0.5021, 0.5768], ["N", 0.0053, 0.8436, 0.5773], ["N", 0.9955, 0.3333, 0.5778], ["Ga", 0.1667, 0.6655, 0.5371], ["Ga", 0.3332, 0.9987, 0.5358], ["Ga", 0.1641, 0.1654, 0.5361], ["Ga", 0.3346, 0.5018, 0.5353], ["Ga", 0.5008, 0.8337, 0.5362], ["Ga", 0.5018, 0.3348, 0.5352], ["Ga", 0.6675, 0.6662, 0.5366], ["Ga", 0.8346, 0.9999, 0.536], ["Ga", 0.6652, 0.1672, 0.5358], ["Ga", 0.8346, 0.5006, 0.5363], ["Ga", 0.0004, 0.8353, 0.5368], ["Ga", 0.9988, 0.3341, 0.5364], ["N", 0.0, 0.5, 0.5225], ["N", 0.1667, 0.8333, 0.5225], ["N", 0.0, 0.0, 0.5225], ["N", 0.1667, 0.3333, 0.5225], ["N", 0.3333, 0.6667, 0.5225], ["N", 0.3333, 0.1667, 0.5225], ["N", 0.5, 0.5, 0.5225], ["N", 0.6667, 0.8333, 0.5225], ["N", 0.5, 0.0, 0.5225], ["N", 0.6667, 0.3333, 0.5225], ["N", 0.8333, 0.6667, 0.5225], ["N", 0.8333, 0.1667, 0.5225], ["Ga", 0.0, 0.5, 0.4813], ["Ga", 0.1667, 0.8333, 0.4813], ["Ga", 0.0, 0.0, 0.4813], ["Ga", 0.1667, 0.3333, 0.4813], ["Ga", 0.3333, 0.6667, 0.4813], ["Ga", 0.3333, 0.1667, 0.4813], ["Ga", 0.5, 0.5, 0.4813], ["Ga", 0.6667, 0.8333, 0.4813], ["Ga", 0.5, 0.0, 0.4813], ["Ga", 0.6667, 0.3333, 0.4813], ["Ga", 0.8333, 0.6667, 0.4813], ["Ga", 0.8333, 0.1667, 0.4813], ["N", 0.1667, 0.6667, 0.4679], ["N", 0.3333, 1.0, 0.4679], ["N", 0.1667, 0.1667, 0.4679], ["N", 0.3333, 0.5, 0.4679], ["N", 0.5, 0.8333, 0.4679], ["N", 0.5, 0.3333, 0.4679], ["N", 0.6667, 0.6667, 0.4679], ["N", 0.8333, 1.0, 0.4679], ["N", 0.6667, 0.1667, 0.4679], ["N", 0.8333, 0.5, 0.4679], ["N", 0.0, 0.8333, 0.4679], ["N", 1.0, 0.3333, 0.4679], ["Ga", 0.1667, 0.6667, 0.4267], ["Ga", 0.3333, 1.0, 0.4267], ["Ga", 0.1667, 0.1667, 0.4267], ["Ga", 0.3333, 0.5, 0.4267], ["Ga", 0.5, 0.8333, 0.4267], ["Ga", 0.5, 0.3333, 0.4267], ["Ga", 0.6667, 0.6667, 0.4267], ["Ga", 0.8333, 1.0, 0.4267], ["Ga", 0.6667, 0.1667, 0.4267], ["Ga", 0.8333, 0.5, 0.4267], ["Ga", 0.0, 0.8333, 0.4267], ["Ga", 1.0, 0.3333, 0.4267], ["N", 0.0, 0.5, 0.4132], ["N", 0.1667, 0.8333, 0.4132], ["N", 0.0, 0.0, 0.4132], ["N", 0.1667, 0.3333, 0.4132], ["N", 0.3333, 0.6667, 0.4132], ["N", 0.3333, 0.1667, 0.4132], ["N", 0.5, 0.5, 0.4132], ["N", 0.6667, 0.8333, 0.4132], ["N", 0.5, 0.0, 0.4132], ["N", 0.6667, 0.3333, 0.4132], ["N", 0.8333, 0.6667, 0.4132], ["N", 0.8333, 0.1667, 0.4132], ["Ga", 0.0, 0.5, 0.372], ["Ga", 0.1667, 0.8333, 0.372], ["Ga", 0.0, 0.0, 0.372], ["Ga", 0.1667, 0.3333, 0.372], ["Ga", 0.3333, 0.6667, 0.372], ["Ga", 0.3333, 0.1667, 0.372], ["Ga", 0.5, 0.5, 0.372], ["Ga", 0.6667, 0.8333, 0.372], ["Ga", 0.5, 0.0, 0.372], ["Ga", 0.6667, 0.3333, 0.372], ["Ga", 0.8333, 0.6667, 0.372], ["Ga", 0.8333, 0.1667, 0.372], ["N", 0.1667, 0.6667, 0.3585], ["N", 0.3333, 1.0, 0.3585], ["N", 0.1667, 0.1667, 0.3585], ["N", 0.3333, 0.5, 0.3585], ["N", 0.5, 0.8333, 0.3585], ["N", 0.5, 0.3333, 0.3585], ["N", 0.6667, 0.6667, 0.3585], ["N", 0.8333, 1.0, 0.3585], ["N", 0.6667, 0.1667, 0.3585], ["N", 0.8333, 0.5, 0.3585], ["N", 0.0, 0.8333, 0.3585], ["N", 1.0, 0.3333, 0.3585], ["H", 0.3333, 1.0, 0.337], ["H", 0.1667, 0.1667, 0.337], ["H", 0.3333, 0.5, 0.337], ["H", 0.5, 0.8333, 0.337], ["H", 0.6667, 0.6667, 0.337], ["H", 0.6667, 0.1667, 0.337], ["H", 0.8333, 0.5, 0.337], ["H", 0.0, 0.8333, 0.337], ["H", 1.0, 0.3333, 0.337], ["Ga", 0.0036, 0.4997, 0.0002], ["Ga", 0.1701, 0.8297, 0.9989], ["Ga", 0.9937, 0.9939, 0.001], ["Ga", 0.1589, 0.3251, 0.9976], ["Ga", 0.33, 0.6636, 0.0035], ["Ga", 0.3345, 0.1681, 0.9982], ["Ga", 0.4948, 0.4958, 0.9996], ["Ga", 0.6603, 0.8284, 0.0028], ["Ga", 0.504, 0.0034, 0.999], ["Ga", 0.6696, 0.3318, 0.0002], ["Ga", 0.8325, 0.6657, 0.9999], ["Ga", 0.8295, 0.1647, 0.0004], ["N", 0.1672, 0.6664, 0.0157], ["N", 0.3349, 0.001, 0.0119], ["N", 0.1617, 0.1613, 0.0128], ["N", 0.3261, 0.4917, 0.013], ["N", 0.4974, 0.8329, 0.0141], ["N", 0.5036, 0.3357, 0.0131], ["N", 0.6618, 0.6613, 0.0139], ["N", 0.8276, 0.9965, 0.014], ["N", 0.6679, 0.1659, 0.0152], ["N", 0.8369, 0.5023, 0.0128], ["N", 0.0027, 0.8323, 0.0128], ["N", 0.9978, 0.3284, 0.0131], ["Ga", 0.1662, 0.667, 0.0556], ["Ga", 0.3337, 0.0004, 0.0535], ["Ga", 0.1665, 0.1664, 0.054], ["Ga", 0.3319, 0.4977, 0.0545], ["Ga", 0.4998, 0.8345, 0.0551], ["Ga", 0.5008, 0.3337, 0.0542], ["Ga", 0.6658, 0.665, 0.0549], ["Ga", 0.8329, 0.0004, 0.0551], ["Ga", 0.6669, 0.1665, 0.0552], ["Ga", 0.834, 0.5003, 0.0542], ["Ga", 0.0011, 0.8332, 0.0542], ["Ga", 0.0002, 0.3328, 0.0543], ["N", 0.0, 0.5, 0.0682], ["N", 0.1667, 0.8333, 0.0682], ["N", 0.0, 0.0, 0.0682], ["N", 0.1667, 0.3333, 0.0682], ["N", 0.3333, 0.6667, 0.0682], ["N", 0.3333, 0.1667, 0.0682], ["N", 0.5, 0.5, 0.0682], ["N", 0.6667, 0.8333, 0.0682], ["N", 0.5, 0.0, 0.0682], ["N", 0.6667, 0.3333, 0.0682], ["N", 0.8333, 0.6667, 0.0682], ["N", 0.8333, 0.1667, 0.0682], ["Ga", 0.0, 0.5, 0.1094], ["Ga", 0.1667, 0.8333, 0.1094], ["Ga", 0.0, 0.0, 0.1094], ["Ga", 0.1667, 0.3333, 0.1094], ["Ga", 0.3333, 0.6667, 0.1094], ["Ga", 0.3333, 0.1667, 0.1094], ["Ga", 0.5, 0.5, 0.1094], ["Ga", 0.6667, 0.8333, 0.1094], ["Ga", 0.5, 0.0, 0.1094], ["Ga", 0.6667, 0.3333, 0.1094], ["Ga", 0.8333, 0.6667, 0.1094], ["Ga", 0.8333, 0.1667, 0.1094], ["N", 0.1667, 0.6667, 0.1228], ["N", 0.3333, 1.0, 0.1228], ["N", 0.1667, 0.1667, 0.1228], ["N", 0.3333, 0.5, 0.1228], ["N", 0.5, 0.8333, 0.1228], ["N", 0.5, 0.3333, 0.1228], ["N", 0.6667, 0.6667, 0.1228], ["N", 0.8333, 1.0, 0.1228], ["N", 0.6667, 0.1667, 0.1228], ["N", 0.8333, 0.5, 0.1228], ["N", 0.0, 0.8333, 0.1228], ["N", 1.0, 0.3333, 0.1228], ["Ga", 0.1667, 0.6667, 0.164], ["Ga", 0.3333, 1.0, 0.164], ["Ga", 0.1667, 0.1667, 0.164], ["Ga", 0.3333, 0.5, 0.164], ["Ga", 0.5, 0.8333, 0.164], ["Ga", 0.5, 0.3333, 0.164], ["Ga", 0.6667, 0.6667, 0.164], ["Ga", 0.8333, 1.0, 0.164], ["Ga", 0.6667, 0.1667, 0.164], ["Ga", 0.8333, 0.5, 0.164], ["Ga", 0.0, 0.8333, 0.164], ["Ga", 1.0, 0.3333, 0.164], ["N", 0.0, 0.5, 0.1775], ["N", 0.1667, 0.8333, 0.1775], ["N", 0.0, 0.0, 0.1775], ["N", 0.1667, 0.3333, 0.1775], ["N", 0.3333, 0.6667, 0.1775], ["N", 0.3333, 0.1667, 0.1775], ["N", 0.5, 0.5, 0.1775], ["N", 0.6667, 0.8333, 0.1775], ["N", 0.5, 0.0, 0.1775], ["N", 0.6667, 0.3333, 0.1775], ["N", 0.8333, 0.6667, 0.1775], ["N", 0.8333, 0.1667, 0.1775], ["Ga", 0.0, 0.5, 0.2187], ["Ga", 0.1667, 0.8333, 0.2187], ["Ga", 0.0, 0.0, 0.2187], ["Ga", 0.1667, 0.3333, 0.2187], ["Ga", 0.3333, 0.6667, 0.2187], ["Ga", 0.3333, 0.1667, 0.2187], ["Ga", 0.5, 0.5, 0.2187], ["Ga", 0.6667, 0.8333, 0.2187], ["Ga", 0.5, 0.0, 0.2187], ["Ga", 0.6667, 0.3333, 0.2187], ["Ga", 0.8333, 0.6667, 0.2187], ["Ga", 0.8333, 0.1667, 0.2187], ["N", 0.1667, 0.6667, 0.2322], ["N", 0.3333, 1.0, 0.2322], ["N", 0.1667, 0.1667, 0.2322], ["N", 0.3333, 0.5, 0.2322], ["N", 0.5, 0.8333, 0.2322], ["N", 0.5, 0.3333, 0.2322], ["N", 0.6667, 0.6667, 0.2322], ["N", 0.8333, 1.0, 0.2322], ["N", 0.6667, 0.1667, 0.2322], ["N", 0.8333, 0.5, 0.2322], ["N", 0.0, 0.8333, 0.2322], ["N", 1.0, 0.3333, 0.2322], ["H", 0.3333, 1.0, 0.2537], ["H", 0.1667, 0.1667, 0.2537], ["H", 0.3333, 0.5, 0.2537], ["H", 0.5, 0.8333, 0.2537], ["H", 0.6667, 0.6667, 0.2537], ["H", 0.6667, 0.1667, 0.2537], ["H", 0.8333, 0.5, 0.2537], ["H", 0.0, 0.8333, 0.2537], ["H", 1.0, 0.3333, 0.2537], ["O", 0.7881, 0.186, 0.626], ["O", 0.5172, 0.5053, 0.7243], ["O", 0.3671, 0.2371, 0.707], ["Si", 0.4269, 0.6765, 0.6607], ["O", 0.6788, 0.1853, 0.9163], ["O", 0.3511, 0.6806, 0.963], ["Si", 0.6833, 0.3738, 0.661], ["Si", 0.919, 0.3564, 0.855], ["O", 0.9723, 0.3114, 0.6719], ["Si", 0.6576, 0.1059, 0.6484], ["Si", 0.0389, 0.8027, 0.6433], ["O", 0.9257, 0.9741, 0.9625], ["Al", 0.9773, 0.144, 0.9433], ["Al", 0.9138, 0.3603, 0.7908], ["O", 0.192, 0.6342, 0.9178], ["O", 0.7589, 0.923, 0.7687], ["O", 0.7674, 0.6904, 0.7739], ["Si", 0.024, 0.1553, 0.8348], ["Si", 0.4181, 0.544, 0.7445], ["Si", 0.7484, 0.4369, 0.7467], ["O", 0.4424, 0.4425, 0.6256], ["O", 0.6127, 0.332, 0.7299], ["O", 0.5387, 0.5536, 0.8766], ["Al", 0.1528, 0.3174, 0.7757], ["O", 0.1078, 0.5807, 0.686], ["Si", 0.2655, 0.2047, 0.8331], ["O", 0.1876, 0.7943, 0.962], ["O", 0.9896, 0.1322, 0.6275], ["O", 0.8753, 0.9358, 0.6714], ["O", 0.0145, 0.8796, 0.887], ["O", 0.638, 0.2108, 0.6681], ["Si", 0.1664, 0.6032, 0.8836], ["O", 0.1433, 0.2787, 0.9578], ["Al", 0.4662, 0.663, 0.8789], ["O", 0.84, 0.4654, 0.6734], ["O", 0.3835, 0.3172, 0.8527], ["O", 0.2886, 0.9223, 0.7804], ["O", 0.6797, 0.9973, 0.6663], ["O", 0.2889, 0.5809, 0.8722], ["O", 0.5365, 0.828, 0.8616], ["O", 0.1783, 0.3912, 0.6251], ["O", 0.9949, 0.4612, 0.6319], ["O", 0.7066, 0.3145, 0.964], ["O", 0.1136, 0.0485, 0.6903], ["O", 0.3191, 0.4043, 0.7618], ["Si", 0.1883, 0.6582, 0.95], ["Si", 0.6263, 0.2164, 0.8861], ["Al", 0.719, 0.9125, 0.8375], ["O", 0.6671, 0.3813, 0.6277], ["O", 0.1619, 0.7365, 0.8723], ["O", 0.4505, 0.5099, 0.9596], ["Si", 0.6876, 0.1746, 0.9492], ["O", 0.3242, 0.1218, 0.8154], ["Al", 0.3455, 0.8978, 0.6566], ["O", 0.122, 0.1067, 0.8516], ["O", 0.8373, 0.1678, 0.9589], ["O", 0.9022, 0.039, 0.8145], ["O", 0.0735, 0.5158, 0.965], ["O", 0.3387, 0.5933, 0.7233], ["O", 0.4064, 0.7041, 0.628], ["O", 0.7978, 0.4057, 0.7741], ["Si", 0.6722, 0.7639, 0.7813], ["Si", 0.9124, 0.9415, 0.8929], ["O", 0.0645, 0.9558, 0.6313], ["O", 0.0154, 0.4649, 0.8794], ["Si", 0.8762, 0.0752, 0.7802], ["O", 0.5889, 0.7351, 0.6697], ["O", 0.2399, 0.2342, 0.6537], ["O", 0.5008, 0.0073, 0.6319], ["O", 0.1714, 0.2604, 0.8139], ["Al", 0.0919, 0.8323, 0.8619], ["O", 0.8247, 0.6978, 0.9625], ["Si", 0.1986, 0.866, 0.752], ["O", 0.2329, 0.7708, 0.7326], ["Si", 0.516, 0.3751, 0.7099], ["O", 0.367, 0.7708, 0.6768], ["O", 0.3847, 0.9208, 0.8303], ["O", 0.2262, 0.998, 0.7321], ["Si", 0.721, 0.8793, 0.6583], ["O", 0.3538, 0.214, 0.9621], ["O", 0.7968, 0.829, 0.9163], ["Al", 0.321, 0.3253, 0.9431], ["O", 0.8315, 0.9417, 0.8655], ["O", 0.0131, 0.7838, 0.6759], ["O", 0.0782, 0.4193, 0.7777], ["O", 0.6403, 0.7845, 0.9621], ["O", 0.0285, 0.1441, 0.7659], ["Si", 0.8837, 0.7312, 0.7499], ["O", 0.8373, 0.5837, 0.7323], ["Si", 0.2796, 0.9552, 0.8131], ["Si", 0.9838, 0.4635, 0.6687], ["O", 0.5137, 0.0633, 0.8741], ["O", 0.1951, 0.8225, 0.6325], ["O", 0.7356, 0.8604, 0.6253], ["O", 0.1266, 0.8735, 0.8273], ["O", 0.5858, 0.4157, 0.6788], ["O", 0.6637, 0.0343, 0.8323], ["O", 0.3389, 0.5116, 0.6681], ["Si", 0.4805, 0.6654, 0.9473], ["O", 0.9807, 0.0898, 0.9101], ["O", 0.0368, 0.786, 0.7623], ["O", 0.9739, 0.2428, 0.8526], ["O", 0.8204, 0.1814, 0.7833], ["O", 0.7621, 0.2868, 0.867], ["O", 0.6594, 0.772, 0.8145], ["Si", 0.2665, 0.0731, 0.702], ["O", 0.4856, 0.6961, 0.9158], ["O", 0.5627, 0.031, 0.9627], ["O", 0.5259, 0.6724, 0.7647], ["O", 0.9256, 0.4206, 0.825], ["O", 0.8806, 0.833, 0.7267], ["O", 0.3251, 0.0071, 0.679], ["Al", 0.9605, 0.8827, 0.6957], ["Si", 0.3057, 0.3925, 0.6445], ["Si", 0.4629, 0.3886, 0.8822], ["O", 0.9198, 0.6781, 0.6251], ["Al", 0.0709, 0.0866, 0.6556], ["O", 0.5613, 0.319, 0.8895], ["Si", 0.8037, 0.8178, 0.9491], ["Al", 0.2499, 0.6666, 0.7089], ["O", 0.3522, 0.3461, 0.9082], ["Si", 0.5208, 0.962, 0.8496], ["Al", 0.9874, 0.2874, 0.6364]]}, "definitions": "The barrier for holes is the channel's valence edge less the insulator's, and that for electrons is the insulator's conduction edge less the channel's. By our own rule, the glass's valence edge passes over one filled level for every 20 anions, which in oxides usually puts it 0.2 to 0.7 eV under the highest, and with nitrogen can put it further. Its conduction edge passes over up to as many empty levels that are spread over fewer than ten atoms.", "notes_on_the_results": {"known_limit": "Against 12 measured cases on GaN and SiC, ten of this method's conduction edges were within about 0.8 eV, as often high as low. MgO's was about 3 eV too low, and that of an oxide of Al and Ti 1.5 eV too high. So a change in the barrier for electrons between insulators was no better than predicting none. "}, "run_times": ["r²SCAN and HSE06 on the channel's crystal (4 atoms): 11 s on 16 vCPUs (Intel Xeon).", "melt, quench and vibrations of the glass with PET-MAD, 6 runs (114 atoms): 998 to 3,211 s each on 4 vCPUs (AMD EPYC, Intel Xeon).", "r²SCAN relaxation of the glass in the DFT code, 6 runs (114 atoms): 89 to 119 s each on 16 vCPUs (AMD EPYC).", "levels of the glass in the DFT code, once with HSE06 and twice with dielectric-dependent PBE0, 6 runs (114 atoms): 182 to 553 s each on 16 vCPUs (AMD EPYC).", "melt and quench of the insulator on the channel with PET-MAD, 10 runs (291 atoms): 747 to 2,075 s each on 16 vCPUs (AMD EPYC, Intel Xeon).", "r²SCAN relaxation of the stack in the DFT code, 10 runs (381 atoms): 231 to 730 s each on 16 vCPUs (AMD EPYC)."]}